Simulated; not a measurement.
{"material": "amorphous Ge₃₂Te₄₇Se₂₁", "family": "selector and phase-change alloys", "design": {"base": "Te", "second": "Se", "second_percent": 21, "third": "Ge", "third_percent": 32, "fourth": null, "fourth_percent": 0}, "nominal_atomic_percent": {"Ge": 32.0, "Se": 21.0, "Te": 47.0}, "method": "One cell of this glass, which learned potentials quenched from the melt and DFT then relaxed. One cell's values scatter about the glass's. The melts were cooled under a load, which was chosen to bring six trial glasses near their measured densities. So fast a quench leaves more disorder than a real glass has, and the composition may really crystallise or unmix. VASP then calculated the cells in r²SCAN+rVV10 at one k-point, without spin. A cell counts as relaxed if no force is over 0.15 eV/Å. A learned potential proposes how the ions follow a strain or a field, and directions in which it slides are pinned. That can leave one cell's modulus a fifth too high. The moduli are Voigt's averages, an upper bound. Neighbours are counted within 0.4 Å of the sum of their covalent radii but not across four-membered rings, and their means are over the atoms. The mean bond length averages each kind of bond's median. The formation energy is from the elements' crystals and molecules, whose runs had their own cutoff and k-meshes, with no correction. The electrons' responses are plain r²SCAN's. The spectrum is of independent electrons on a finer mesh, with the empty bands raised by HSE06's shift. Tauc's line is fitted where α is 100,000 to 400,000 per cm. The index is at 1550 nm, from that spectrum alone. The index leaves out the defects' absorption, below the Tauc gap or under 0.25 eV in r²SCAN. A nearly gapless cell's index can be a fifth from the others'.", "check_against_measurements": {"summary": "Against measurements on chalcogenide films and glasses, this method's mean error, and its root-mean-square error in a change, were: density 3% low and 4% (32 cases, and 1 with no value); Young's modulus 14% low and 20% (32 cases); index 7% high and 11% (18 cases); dielectric constant κ 4% high and 24% (8 cases, and 2 with no value); Tauc gap 22% low and 29% (27 cases). Over amorphous materials of all sorts, they were 1% high and 2% for 50 bond lengths, and 1% high and 13% for 53 coordination numbers. Between like materials the Tauc gap did no better than predicting no change. There were too few cases to judge dielectric constant κ. No formation energy or thermal conductivity was compared.", "properties": {"density": {"bar": "met", "least_change_taken_as_resolved": "10%"}, "Young's modulus": {"bar": "missed, with an error in a change of 20%, against a bar of 13% and 44% for predicting no change", "least_change_taken_as_resolved": "22%"}, "refractive index": {"bar": "missed, with an error in a change of 11%, against a bar of 3.5% and 22% for predicting no change", "least_change_taken_as_resolved": "13%"}, "mean bond length": {"bar": "missed, with an error in a change of 2.7% among films, against a bar of 2% and 22% for predicting no change", "least_change_taken_as_resolved": "4%"}, "mean coordination number": {"bar": "missed, with an error in a change of 13% (15% among films), against a bar of 10% and 69% for predicting no change", "least_change_taken_as_resolved": "17%"}}, "failed": {"Tauc gap, between like materials": "an error in a change of 29%, against a bar of 9% and 24% for predicting no change"}}, "atoms_in_the_cell": {"Ge": 32, "Se": 21, "Te": 47}, "density_g_per_cm3": 5.171, "youngs_modulus_gpa": 23.346, "mean_coordination": 2.7, "mean_bond_length_angstrom": 2.587, "formation_energy_ev_per_atom": -0.028, "bulk_modulus_gpa": 17.372, "shear_modulus_gpa": 9.148, "failures": [], "structure_from_the_learned_potential": {"cubic_cell_side_angstrom": 14.713, "positions_angstrom": {"Ge": [[9.534, 13.019, 13.635], [2.899, 12.761, 3.925], [0.686, 14.041, 7.623], [0.438, 5.499, 7.48], [9.782, 10.167, 1.042], [10.836, 10.181, 11.344], [4.143, 6.278, 7.051], [5.333, 7.802, 9.574], [4.029, 11.124, 11.444], [0.218, 2.659, 10.083], [5.505, 11.09, 6.607], [11.017, 0.008, 1.718], [10.406, 7.02, 2.821], [8.149, 10.304, 9.031], [13.125, 2.367, 8.434], [0.047, 8.371, 4.878], [3.755, 11.527, 0.727], [3.491, 3.201, 9.107], [10.863, 2.911, 9.202], [7.133, 1.605, 9.783], [0.213, 1.029, 2.298], [13.952, 0.724, 13.084], [13.947, 12.684, 11.525], [8.352, 3.873, 3.796], [2.687, 8.456, 13.829], [10.689, 5.41, 11.993], [2.865, 3.518, 2.67], [7.596, 10.806, 11.546], [12.286, 6.142, 14.558], [8.107, 9.363, 4.48], [11.557, 10.197, 4.986], [0.563, 6.453, 1.854]], "Se": [[12.49, 14.613, 11.43], [13.07, 0.216, 7.542], [0.046, 2.856, 12.44], [7.022, 8.488, 7.971], [10.169, 5.062, 14.309], [10.88, 3.089, 11.559], [0.781, 2.885, 3.69], [9.156, 9.016, 12.493], [12.043, 7.987, 1.324], [14.082, 14.014, 3.624], [13.51, 3.948, 6.649], [2.372, 4.932, 6.193], [14.058, 6.343, 3.9], [0.702, 13.568, 13.202], [14.162, 4.81, 0.541], [4.452, 9.25, 0.528], [5.784, 10.314, 4.036], [13.673, 10.28, 3.886], [12.659, 6.739, 12.283], [5.493, 9.168, 11.604], [3.303, 8.147, 8.294]], "Te": [[5.597, 6.71, 4.88], [3.125, 0.269, 5.295], [13.069, 10.392, 12.577], [5.639, 5.142, 8.946], [12.831, 1.704, 0.629], [5.694, 2.312, 7.688], [10.743, 5.307, 8.216], [8.198, 11.974, 7.034], [9.678, 11.421, 3.565], [6.704, 3.549, 11.859], [3.082, 6.129, 2.418], [1.009, 5.156, 9.982], [5.609, 13.799, 6.163], [3.344, 6.079, 12.896], [2.337, 0.398, 0.892], [8.902, 0.741, 13.251], [9.897, 12.554, 11.026], [6.529, 4.06, 1.929], [7.699, 11.656, 0.144], [10.727, 9.18, 8.829], [4.382, 12.543, 9.24], [5.002, 2.374, 3.676], [12.124, 11.15, 7.366], [5.986, 6.0, 13.584], [1.78, 9.927, 11.822], [8.679, 1.364, 4.517], [8.106, 7.953, 2.037], [9.118, 6.445, 10.17], [8.654, 1.049, 1.42], [9.398, 0.923, 8.521], [14.321, 7.996, 7.422], [2.41, 11.154, 5.914], [11.732, 12.597, 0.347], [4.472, 12.908, 13.34], [2.814, 3.041, 0.156], [1.4, 12.083, 1.872], [0.308, 11.9, 9.326], [4.202, 2.471, 11.641], [1.914, 0.771, 9.602], [0.437, 8.646, 0.469], [5.303, 12.547, 2.709], [2.58, 8.812, 4.374], [7.843, 5.456, 5.834], [10.785, 4.467, 3.033], [11.612, 0.47, 4.213], [6.455, 13.827, 10.616], [10.775, 7.751, 5.318]]}}, "structure_relaxed_by_dft": {"cubic_cell_side_angstrom": 14.743, "positions_angstrom": {"Ge": [[9.569, 12.968, 13.729], [2.745, 12.812, 3.937], [0.794, 13.905, 7.714], [0.418, 5.51, 7.475], [9.92, 10.238, 1.249], [10.859, 10.102, 11.337], [4.104, 6.317, 7.125], [5.313, 7.867, 9.619], [4.061, 11.218, 11.509], [0.259, 2.615, 10.044], [5.538, 11.239, 6.685], [11.068, 0.056, 1.744], [10.416, 7.085, 2.797], [8.109, 10.419, 9.068], [13.205, 2.328, 8.385], [14.736, 8.4, 4.892], [3.822, 11.532, 0.716], [3.584, 3.306, 9.076], [10.916, 2.855, 9.137], [7.216, 1.59, 9.792], [0.226, 0.958, 2.203], [14.05, 0.64, 13.04], [13.933, 12.589, 11.583], [8.328, 3.922, 3.837], [2.84, 8.429, 13.877], [10.74, 5.425, 11.956], [2.837, 3.486, 2.652], [7.609, 10.783, 11.627], [12.291, 6.131, 14.582], [8.109, 9.409, 4.51], [11.554, 10.282, 5.036], [0.509, 6.451, 1.852]], "Se": [[12.505, 14.54, 11.47], [13.269, 0.177, 7.456], [0.071, 2.792, 12.412], [6.77, 8.819, 7.902], [10.157, 5.081, 14.276], [10.829, 3.096, 11.494], [0.747, 2.792, 3.644], [9.162, 8.883, 12.416], [12.041, 8.029, 1.265], [14.097, 13.944, 3.496], [13.612, 3.903, 6.595], [2.351, 5.0, 6.17], [14.032, 6.377, 3.907], [0.733, 13.488, 13.187], [14.116, 4.769, 0.61], [4.573, 9.27, 0.585], [5.741, 10.368, 4.008], [13.655, 10.327, 3.909], [12.745, 6.693, 12.308], [5.485, 9.203, 11.677], [3.225, 8.15, 8.41]], "Te": [[5.508, 6.83, 4.924], [2.941, 0.323, 5.372], [13.01, 10.352, 12.705], [5.732, 5.204, 8.992], [12.917, 1.662, 0.535], [5.852, 2.433, 7.692], [10.703, 5.257, 8.138], [8.132, 12.189, 7.153], [9.676, 11.558, 3.666], [6.9, 3.522, 11.793], [3.009, 6.104, 2.413], [0.947, 5.146, 9.977], [5.398, 14.054, 6.28], [3.56, 6.052, 12.935], [2.385, 0.322, 0.86], [8.876, 0.655, 13.322], [9.937, 12.507, 11.114], [6.491, 3.98, 1.984], [7.783, 11.501, 0.184], [10.642, 9.206, 8.746], [4.326, 12.607, 9.251], [4.913, 2.336, 3.761], [12.009, 11.299, 7.392], [6.228, 6.123, 13.544], [1.821, 10.028, 11.988], [8.801, 1.445, 4.583], [8.122, 8.081, 2.061], [9.168, 6.507, 10.124], [8.685, 1.076, 1.461], [9.458, 0.792, 8.582], [14.271, 7.984, 7.423], [2.325, 11.171, 5.935], [11.749, 12.591, 0.446], [4.679, 12.991, 13.373], [2.888, 2.973, 0.135], [1.424, 12.007, 1.785], [0.259, 11.742, 9.424], [4.323, 2.59, 11.618], [1.992, 0.74, 9.573], [0.525, 8.604, 0.402], [5.243, 12.585, 2.799], [2.514, 8.846, 4.392], [7.83, 5.631, 5.783], [10.736, 4.521, 2.974], [11.738, 0.484, 4.23], [6.443, 13.855, 10.644], [10.787, 7.818, 5.31]]}}, "run_times": ["melt and quench on a learned NEP in LAMMPS, and an anneal on PET-MAD-S 1.6, 6 runs (100 atoms): 1,175 to 1,638 s each on 4 vCPUs (AMD EPYC).", "r²SCAN+rVV10 relaxation in VASP, 6 runs (100 atoms): 725 to 1,711 s each on 16 vCPUs (AMD EPYC, Intel Xeon).", "r²SCAN response to a field in VASP, 4 runs (100 atoms): 2,017 to 3,045 s each on 16 vCPUs (AMD EPYC, Intel Xeon).", "r²SCAN+rVV10 force constants in VASP, 4 runs (100 atoms): 736 to 929 s each on 16 vCPUs (AMD EPYC).", "r²SCAN+rVV10 elastic constants in VASP, 5 runs (100 atoms): 1,238 to 1,936 s each on 16 vCPUs (AMD EPYC).", "HSE06 levels in VASP, 4 runs (100 atoms): 181 to 525 s each on 16 vCPUs (AMD EPYC, Intel Xeon).", "r²SCAN optical spectrum in VASP, 4 runs (100 atoms): 535 to 750 s each on 16 vCPUs (AMD EPYC, Intel Xeon).", "r²SCAN+rVV10 elastic constants in VASP, with no result: 385 s on 16 vCPUs (AMD EPYC)."]}